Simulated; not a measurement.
{"fragment": "Ni(PF3)4", "formula": "NiP4F12", "covered_by": "Ni*, 12 in the cell, or 7.8 a nm²", "face": "NiSi(111)", "about": "Part of a network of reactions for the thermal atomic layer deposition of NiSi on itself. The slab was cut from the crystal at rev-vdW-DF2's lattice (a = 5.156, b = 3.364, c = 5.600 Å), and is 8.2 Å thick, with its lowest 57% of atoms held and Ni and Si outermost. In rev-vdW-DF2 it had the lowest surface energy, by only 1 to 3%, of 39 endings of 9 low-index faces that aren't polar, each in its smallest cell, at chemical potentials midway between those of the film's equilibria with its two neighbouring solids. In rev-vdW-DF2's tests of this slab with Cl, CO and an adatom, a finer k-mesh than the energies' moved an energy of adsorption by up to 0.01 eV (0.8%), a wider cell (where the site was the same) by 0.009 eV (0.7%), and more held layers by 0.03 eV (2.3%), where the percentages are of those energies' mean size.", "method": "Plane-wave PAW DFT in our DFT code. rev-vdW-DF2 made the structures and vibrations, from starts that learned potentials proposed, and r²SCAN+rVV10, optB88-vdW and RPBE are single points on those structures. optB88-vdW is close kin to rev-vdW-DF2, so their agreement shows little. RPBE has no dispersion, so it binds large fragments too weakly, to the slab and to each other. A star marks what is adsorbed. Energies are electronic, with no zero-point energy unless they say so. PET-MAD ran with D3 dispersion. The slab is Ni56Si64, with its lowest 68 atoms held, in a cell of 1.54 nm² by 27.5 Å, with a dipole correction. Its k-mesh is 2×2 shifted for structures and 3×3 shifted for energies, which are extrapolated from a Gaussian smearing of 0.2 eV. Each energy had a search for lower electronic states. rev-vdW-DF2's also tested for a magnet, and the other methods have spin only where it found one. But r²SCAN+rVV10, which favours magnets, was tried with spin on this layer in any case. In a bond or a structure the slab's atoms are marked (s) and the layer's (l), and z is from the slab's highest atom under the layer alone. Atoms count as bonded within 1.22 times the sum of their covalent radii plus 0.1 Å, and hollows of different stacking aren't told apart. Wavenumbers are with the slab held still, so by the reduced mass the stretch of a bond to one of its atoms is too low, by up to about half where that atom is much the lighter. The layer is held still too, so the stretch of a heavy atom's bond to one of its light atoms can be several times too low. The layer serves as the surface. Its atoms stay near their places in the lowest arrangement found in which all touch the slab, and none of the slab's moves by over about 1.8 Å. Each energy is taken against that layer alone. Whatever the equation names is added to the whole layer. Whether such a layer would form, or last at a process's temperature, isn't tested here.", "the_layer_alone_in_rev-vdW-DF2": {"copies_by_their_bonds": {"Ni to 4 Ni and 4 Si": 4, "Ni to 1 Ni and 4 Si": 4, "Ni to 2 Ni and 3 Si": 4}, "contacts_of_bonding_length_between_copies": {"Ni–Ni": 12}, "it_rebuilds_the_face": "It moves atoms of the slab by up to about 1.1 Å."}, "known_errors": ["Against 9 binding energies of H, O and small molecules on Ru, Rh and Ir, derived from measurements, the mean absolute error was 0.33 eV (29% of the mean size) in rev-vdW-DF2, 0.49 (43%) in r²SCAN+rVV10, 0.33 (29%) in optB88-vdW and 0.29 (25%) in RPBE. In rev-vdW-DF2, all of them were too strong. RPBE's error is mostly that of NH₃ and two alkanes, which it binds too weakly or not at all. In rev-vdW-DF2, 7 differences between them of over 0.2 eV (0.61 on average) were 25% off, and 100% had the right sign. So rev-vdW-DF2 missed our pass mark (0.2 eV and 25%, with differences under 50% off and 85% right in sign). Trends between faces are barely tested. No measured case had a halogen, a precursor or a large ligand, or was on Mo or a compound.", "In all 26 whole reactions that were checked against tabulated enthalpies (of metal halides, carbonyls and RuO₄), all four methods put the way from the gaseous precursor to the film too far uphill, by a mean 1.6 to 1.9 eV a molecule (47% to 57% of the mean size). Their spread doesn't show this error, and how it's shared among the steps is unknown.", "That check is of clean faces. Among spectators only two values were checked, water's binding among O on Ru and CO's barrier to burning among O on Rh (with 0.44 of a layer, against the measured 0.5), and the mean absolute error was 0.18 eV (20% of the mean size) in rev-vdW-DF2, 0.33 (37%) in r²SCAN+rVV10, 0.18 (21%) in optB88-vdW and 0.27 (30%) in RPBE. These are too few for a pass.", "A lower arrangement may exist. A fragment that is no step's reactant has seldom had such a start.", "Of 161 random states and tops on covered faces, a search twice as long from another seed found one lower by over 0.1 eV for 29 (18%), by 1.12 eV at most, and only a higher one for 25. It found one for 1 of the 2 that had none.", "In 14 random cases with no spin in the narrower cells, VASP's r²SCAN+rVV10 gave the saddles' heights over their two ends within 0.008 eV of this program's on average (1.0% of their mean size), and 0.04 eV at worst."], "search": "The learned potential PET-MAD relaxed 112 starts, and then 96 changes to the lowest. The starts brought the free molecule down onto the layer, so a lower form may lie behind a barrier. Another learned potential relaxed the lowest again, with more starts. DFT relaxed 4 of the proposed structures.", "reaction": "Ni(PF3)4(g) → Ni(PF3)4*", "its_energy_eV": {"covered": {"rev-vdW-DF2": -0.75, "r²SCAN+rVV10": -1.04, "optB88-vdW": -0.99, "RPBE": 0.87, "range": "1.91 eV, 209% of their mean size (0.29 eV without RPBE)", "signs": "differ, but only by RPBE's"}, "clean": {"rev-vdW-DF2": -0.53, "r²SCAN+rVV10": -0.63, "optB88-vdW": -0.73, "RPBE": 0.25}}, "rise_from_the_clean_face_eV": {"rev-vdW-DF2": -0.22, "r²SCAN+rVV10": -0.41, "optB88-vdW": -0.26, "RPBE": 0.62, "range": "1.03 eV, 273% of their mean size (0.19 eV without RPBE)", "signs": "differ, but only by RPBE's"}, "in_rev-vdW-DF2": {"bonded": "Ni to 1 Ni; P to 1 Ni", "bonded_on_the_clean_face": "no bond to the slab", "bonds_to_the_slab_Å": {"Ni1–Ni(l)": [2.63], "P11–Ni(l)": [2.13]}, "own_bonds_Å": {"Ni1–P3": 2.09, "F2–P3": 1.59, "P3–F4": 1.59, "P3–F5": 1.61, "Ni1–P7": 2.11, "F6–P7": 1.58, "P7–F8": 1.58, "P7–F9": 1.57, "Ni1–P11": 2.46, "F10–P11": 1.6, "P11–F12": 1.63, "P11–F13": 1.6, "Ni1–P15": 2.09, "F14–P15": 1.59, "P15–F16": 1.62, "P15–F17": 1.58}, "bader_charge_e": -0.43, "bader_charges_e": {"Ni1": 0.01, "F2": -0.79, "P3": 2.29, "F4": -0.82, "F5": -0.81, "F6": -0.79, "P7": 2.4, "F8": -0.79, "F9": -0.78, "F10": -0.8, "P11": 2.18, "F12": -0.81, "F13": -0.8, "F14": -0.81, "P15": 2.29, "F16": -0.81, "F17": -0.79}, "work_function_eV": {"the_layer_alone": 4.9, "with_it": 5.24}, "wavenumbers_cm-1": "16 26 27 33 41 47 48 55 63 68 71 80 86 92 120 146 169 172 178 181 196 200 202 207 261 282 302 322 330 336 346 351 357 362 393 476 477 481 490 647 689 719 750 779 787 791 802 810 838 846 858", "structure_Å": "Ni1 0.00 0.00 3.14; F2 -2.83 0.46 4.33; P3 -2.06 0.27 2.96; F4 -2.66 1.55 2.24; F5 -3.12 -0.79 2.35; F6 -0.87 -1.82 5.63; P7 0.07 -0.65 5.15; F8 -0.39 0.44 6.20; F9 1.39 -1.10 5.88; F10 0.93 -2.87 3.49; P11 1.55 -1.79 2.48; F12 2.56 -2.92 1.88; F13 2.73 -1.15 3.34; F14 0.21 3.18 2.77; P15 0.98 1.84 3.15; F16 2.32 2.15 2.28; F17 1.59 2.35 4.52; Ni(l) 0.64 -0.93 0.76"}, "notes": ["Ni(PF3)4* is bound differently on the clean face (no bond to the slab), so the two faces' values are of unlike states."], "doubts": ["Some of these results are doubtful; see the notes after them."], "notes_on_the_results": {"doubts": ["In rev-vdW-DF2 1 of 4 starts of Ni(PF3)4* didn't stay as they were. The lowest of those became Ni(PF3)2* + 2 PF3*, 1.16 eV below the given state, which may be short-lived."]}, "run_times": ["a search for a fragment's layers with the learned potential PET-MAD (157 atoms): 8,563 s on 16 vCPUs (AMD EPYC).", "anneals by molecular dynamics, and relaxations with a learned potential, and not DFT (132 atoms): 110 s on one shared H100.", "relaxations with a learned potential, and not DFT, 2 runs (132 to 149 atoms): 2 to 37 s each on one shared H100.", "rev-vdW-DF2 relaxation of a slab in our DFT code, 8 runs (132 to 149 atoms): 207 to 902 s each on 16 vCPUs (AMD EPYC, Intel Xeon).", "rev-vdW-DF2 single point on a slab in our DFT code, with a search for lower electronic states, 4 runs (132 to 149 atoms): 91 to 1,600 s each on 16 vCPUs (Intel Xeon).", "a search for a fragment's poses with the learned potential PET-MAD (149 atoms): 2,460 s on 16 vCPUs (Intel Xeon).", "r²SCAN+rVV10 single point on a slab in our DFT code, with a search for lower electronic states, 2 runs (132 to 149 atoms): 255 to 707 s each on 16 vCPUs (AMD EPYC, Intel Xeon).", "optB88-vdW single point on a slab in our DFT code, with a search for lower electronic states, 2 runs (132 to 149 atoms): 132 to 203 s each on 16 vCPUs (AMD EPYC, Intel Xeon).", "RPBE single point on a slab in our DFT code, with a search for lower electronic states, 2 runs (132 to 149 atoms): 84 to 126 s each on 16 vCPUs (AMD EPYC, Intel Xeon).", "r²SCAN+rVV10 single point on a slab in our DFT code, with a search for lower electronic states, 2 runs (132 to 149 atoms): 396 to 527 s each on 32 vCPUs (AMD EPYC).", "rev-vdW-DF2 force constants of an adsorbate by finite differences in our DFT code, 3 runs (149 atoms): 1,145 to 3,073 s each on 16 vCPUs (AMD EPYC, Intel Xeon)."]}